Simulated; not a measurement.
{"formula": "RbK3Au2As2", "space_group": "Pm", "property": "lattice thermal conductivity", "of": {"temperature_K": 300}, "method": {"name": "the phonons' Boltzmann equation with three-phonon, four-phonon and isotope scattering, and wave-like tunnelling between branches, on forces from r²SCAN+rVV10", "program": "The DFT code, phono3py 4.13 and FourPhonon 1.3, with our own scripts for the force constants", "known_error": "In our test of r²SCAN near 300 K on 44 crystals that are bonded in three dimensions, it lay typically 13% above single crystals' measured values and 50% above polycrystals', and one in ten was off by a factor of 2."}, "notes": ["Rb and K are ordered here on sites with like surroundings, over which a real sample may mix them at random. The conductivity is the ordered model's. Scattering by disorder is left out, so the disordered alloy's may be several times lower, above all where it mixes unlike masses.", "The conductivity is a mean over directions, for the perfect lattice as it is at 0 K, whether or not that survives to this temperature.", "The force constants were fitted to the forces in 178 randomly displaced supercells, with Born charges found by perturbation theory with r²SCAN.", "The strongest bonds set the cubic forces' share, which says little of a loosely held atom.", "The carriers' medians are weighted by the heat that each mode carries, and that of the free path needn't be the product of the other two. These medians follow whichever modes still carry the heat, so more scattering can raise them.", "Branches are counted from the lowest at each wavevector.", "The phonons' mesh has 1,331 wavevectors, and a listed mode's share of the heat is that of all its equivalent wavevectors together. The modes nearest Γ also stand for the longer waves that the mesh misses, so their shares, and those of the lowest frequencies, depend on the mesh.", "Tunnelling between branches is in the conductivity, and is left out of the shares of the heat and of the medians.", "An element's sites are numbered in the order in which the structure lists them.", "Wavevectors q are in the reciprocal axes of the conventional cell.", "The values leave out spin–orbit coupling.", "The remaining notes are on the crystal's structure and ground state.", "The gap in r²SCAN+rVV10 is typically 20 to 30% too narrow, by our tests."], "values": {"conductivity_W_per_m_K": 0.92, "conductivity_by_axis_W_per_m_K": {"a": 0.98, "b": 0.82, "c": 1.0}, "principal_conductivities_W_per_m_K": [0.82, 0.87, 1.1], "isotopically_pure_conductivity_W_per_m_K": 0.92, "conductivity_in_100_nm_grains_W_per_m_K": 0.74, "conductivity_by_axis_within_one_100_nm_grain_W_per_m_K": {"a": 0.78, "b": 0.7, "c": 0.79}, "frequency_below_which_heat_is_carried_in_100_nm_grains_cm-1": {"50%": 30, "90%": 101}, "percent_of_heat_by_the_lowest_three_branches_in_100_nm_grains": 72, "lattice_thermal_diffusivity_mm2_per_s": 0.67, "isochoric_heat_capacity_MJ_per_m3_K": 1.37, "heat_carriers": {"median_free_path_nm": 15, "median_speed_km_per_s": 1.5, "median_lifetime_ps": 9.1, "percent_of_heat_capacity_that_carries_half_the_heat": 1.1}, "frequency_below_which_heat_is_carried_cm-1": {"50%": 26, "90%": 94}, "percent_of_heat_by_frequency_cm-1": {"0 to 20": 35, "20 to 40": 40, "40 to 60": 8, "60 to 80": 5, "80 to 100": 4, "100 to 120": 4, "over 120": 4}, "percent_of_heat_by_branch": {"1": 24, "2": 30, "3": 23, "4": 3, "5": 1, "6": 1, "7 to 24": 17}, "modes_that_carry_the_most_heat": [{"branch": 3, "at": "q = (0, 0, 1/11)", "equivalent_wavevectors": 2, "frequency_cm-1": 14, "speed_km_per_s": 2.8, "lifetime_ps": 43, "percent_of_heat": 1.9}, {"branch": 2, "at": "q = (1/11, 1/11, 0)", "equivalent_wavevectors": 4, "frequency_cm-1": 12, "speed_km_per_s": 2.2, "lifetime_ps": 38, "percent_of_heat": 1.9}, {"branch": 3, "at": "q = (0, 1/11, 1/11)", "equivalent_wavevectors": 4, "frequency_cm-1": 20, "speed_km_per_s": 2.9, "lifetime_ps": 22, "percent_of_heat": 1.8}, {"branch": 3, "at": "q = (1/11, 0, 0)", "equivalent_wavevectors": 2, "frequency_cm-1": 14, "speed_km_per_s": 2.7, "lifetime_ps": 40, "percent_of_heat": 1.8}, {"branch": 1, "at": "q = (0, 0, 1/11)", "equivalent_wavevectors": 2, "frequency_cm-1": 9, "speed_km_per_s": 1.8, "lifetime_ps": 90, "percent_of_heat": 1.7}, {"branch": 3, "at": "q = (1/11, 1/11, 0)", "equivalent_wavevectors": 4, "frequency_cm-1": 20, "speed_km_per_s": 2.9, "lifetime_ps": 20, "percent_of_heat": 1.6}, {"branch": 2, "at": "q = (0, 0, 1/11)", "equivalent_wavevectors": 2, "frequency_cm-1": 9, "speed_km_per_s": 2.0, "lifetime_ps": 67, "percent_of_heat": 1.6}, {"branch": 2, "at": "q = (0, 1/11, 1/11)", "equivalent_wavevectors": 4, "frequency_cm-1": 11, "speed_km_per_s": 2.1, "lifetime_ps": 34, "percent_of_heat": 1.5}], "heat_capacity_weighted_anharmonic_linewidth_percent_of_frequency": 4.0, "cubic_forces_at_classical_thermal_displacements_percent_of_harmonic": 28, "four_phonon_percent_of_heat_carrying_phonons_scattering": 13, "tunnelling_percent_of_conductivity": 12}, "structure": {"cell": {"a": 6.196, "b": 6.202, "c": 6.364, "beta": 105.41}, "sites": [["Rb", "1a", 0, 0, 0], ["K", "1a", 0.347, 0, 0.662], ["K", "1b", 0.0559, 0.5, 0.3457], ["K", "1b", 0.7079, 0.5, 0.6842], ["Au", "2c", 0.5312, 0.2513, 0.1737], ["As", "1a", 0.7772, 0, 0.4399], ["As", "1b", 0.2767, 0.5, 0.9102]], "relaxed_in": "r²SCAN+rVV10", "starting_structure": "a calculated one from the Open Quantum Materials Database"}, "ground_state": {"method": "r²SCAN+rVV10", "program": "dft", "energy_above_hull_meV_per_atom": 4, "magnetic_order": "none"}, "notes_on_the_results": {"notes": ["The direction of the lowest principal value lies along b.", "The conductivity would be 16% higher without four-phonon scattering, and unchanged in the relaxation-time approximation.", "Our own correction for the longest sound waves, which phono3py's mesh samples poorly, gives 10% of the conductivity.", "The grains' walls are taken to scatter every phonon. The conductivity in grains includes 0.11 W/(m K) of tunnelling, which was calculated again with the walls' scattering added to the modes' widths. The values by axis within one grain include tunnelling.", "Tunnelling isn't calculated again for the mean values without four-phonon scattering and with one isotope of each element, but is held at 0.11 W/(m K).", "By the fitted force constants, the lowest optical mode at Γ is 45 cm⁻¹, with 98% of its kinetic energy on Au; and the lowest mode of the waves that double the cell, at q = (1/2, 0, 1/2), is 29 cm⁻¹, moving the atoms mostly along b, with 66% of its kinetic energy on Au and 25% on As (13% on As1 and 12% on As2). Under 40 cm⁻¹ the fit can be off by tens of cm⁻¹, and can hide a weak instability. A mode can be low because its atoms are heavy, so these shares needn't show which atom is held most loosely.", "A separate calculation of its harmonic spectrum, by frozen waves, found no imaginary mode at its own wavevectors."]}, "run_times": {"this_property": ["Drawing of randomly displaced supercells: 2 s on 4 vCPUs (AMD EPYC).", "r²SCAN+rVV10 single point, 166 runs: from 5 s (32 atoms, 6 k-points) to 34 s (40 atoms, 2×2×2 k-mesh) on 16 vCPUs, summing to 34 min.", "r²SCAN+rVV10 single point, 16 runs (24 atoms): from 24 s (2×2×2 k-mesh) to 35 s (9 k-points) on 4 vCPUs (Intel Xeon), summing to 7.8 min.", "r²SCAN DFPT permittivity and Born charges with their ground state (8 atoms, 96 k-points, further k-points of its own for the field's response): 39 s on 16 vCPUs (Intel Xeon).", "phono3py and FourPhonon, phonon Boltzmann transport with three-phonon scattering and randomly sampled four-phonon processes, after a fit of force constants to given forces (8 atoms, 1,331 three-phonon q-points): 6.5 min on 16 vCPUs (AMD EPYC).", "Together these used 12 vCPU-hours."]}}